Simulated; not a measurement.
{"formula": "Bi2CuMnS5", "space_group": "Cmc2_1", "property": "magnetic moments under pressure", "method": {"name": "r²SCAN, from cells of slightly less and more volume with the shape and atoms relaxed, at 0 K", "program": "dft", "known_error": "In our tests of r²SCAN on three strongly magnetic metals, the net moment's fall with pressure was within 12% of the measured one in two of them, but three times too small in YFe₂, and in 29 crystals whose d ln m/d ln V was 1 or more, another meta-GGA found no magnetic order in half, and typically differed by a factor of two in the rest."}, "notes": ["The values leave out spin–orbit coupling.", "The remaining notes are on the crystal's structure and ground state.", "Without a U, r²SCAN can turn an insulating sulfide or selenide with moments into a metal, as r²SCAN did GaV₄S₈ in our tests, though most such metals had no gap in HSE06 either.", "r²SCAN can give a metal moments that are too large, or that the real one lacks, and can choose the wrong order."], "caution": "Some of these results are doubtful; see the notes after them.", "structure": {"cell": {"a": 3.853, "b": 17.831, "c": 11.555}, "sites": [["Bi", "4a", 0, 0.0996, 0], ["Bi", "4a", 0, 0.1484, 0.4037], ["Cu", "4a", 0, 0.4256, 0.173], ["Mn", "4a", 0, 0.2007, 0.7315], ["S", "4a", 0, 0.0686, 0.7739], ["S", "4a", 0, 0.2921, 0.3791], ["S", "4a", 0, 0.3073, 0.0865], ["S", "4a", 0, 0.339, 0.738], ["S", "4a", 0, 0.4975, 0.0107]], "relaxed_in": "r²SCAN", "starting_structure": "a calculated one from the Alexandria database"}, "values": {"log_moment_slope_with_log_volume": 0.08, "hydrostatic_bulk_modulus_GPa": 24.8}, "ground_state": {"method": "r²SCAN", "program": "dft", "energy_above_hull_meV_per_atom": 60, "magnetic_order": "ferromagnetic"}, "notes_on_the_results": {"notes": ["With 2% less and more volume (steps of 0.02 in ln V), and the shape and atoms relaxed, in the same magnetic order, the pressure changes by +0.53 and −0.46 GPa, which is a bulk modulus of 24.8 GPa. Each 1% of volume changes a by 0.11%, b by 0.71% and c by 0.18%.", "The integral of the spin density's size, which is 0.53 μB per atom, changes by −0.19% when squeezed and by +0.15% when stretched, so d ln m/d ln V is 0.08. The net moment doesn't change.", "Its elastic constants didn't settle whether the structure is mechanically stable, and these results are for it with its symmetry kept."]}, "run_times": {"this_property": ["r²SCAN relaxation in a fixed cell, 6 runs (18 atoms, 240 k-points, spin-polarised): from 2.2 min (5 steps) to 4.8 min (8 steps) on 16 vCPUs (Intel Xeon), summing to 20 min."]}}